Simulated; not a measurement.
{"formula": "In4SbAs3", "space_group": "P-43m", "property": "surface energy and work function", "of": {"face": "(1 0 0)", "termination": "half a plane of SbAs, with 2 In at 1.60 Å beneath it as cut"}, "method": {"name": "r²SCAN+rVV10 on a slab", "program": "dft", "known_error": "In our r²SCAN tests, work functions were 0.2 eV too low on average and up to 0.7 (37 faces of 16 crystals), and five elements' mean surface energies within 21% of measurement; compounds' are untested."}, "notes": ["The surface stress is rough: in our test on one face of a metal, it went from 0.8 to 1.9 N/m with the mesh and the thickness.", "The cut leaves half of one plane on each side, and a face that ends in a whole plane can have very different values.", "The cut breaks 5.2 In–As (2.65 Å) and 5.2 In–Sb (2.77 Å) bonds per nm², for the two new faces together.", "The slab is bare and stoichiometric. A learned potential (PET-OMat) chose its cut and starting positions, from which r²SCAN+rVV10 relaxed it. A reconstruction may have been missed, and no other thickness was tried.", "The values leave out spin–orbit coupling."], "caution": "Some of these results are doubtful; see the notes after them.", "values": {"surface_energy_J_per_m2": 0.78, "work_function_eV": null, "tensile_surface_stress_averaged_over_directions_N_per_m": 1.0, "outer_atoms_move_out_from_slab_middle_A": {"Sb": 0.17, "As": -0.04}}, "structure": {"cell": {"a": 6.195}, "sites": [["In", "4e", 0.2582, 0.2582, 0.2582], ["Sb", "1a", 0, 0, 0], ["As", "3c", 0, 0.5, 0.5]], "relaxed_in": "r²SCAN+rVV10", "starting_structure": "an ordered model of a disordered alloy, made by putting other elements into a structure from the Materials Project or the Crystallography Open Database and relaxing it with the learned potential PET-OMat", "slab": {"atoms": 48, "thickness_A": 18.6, "surface_cell": {"a": 6.19, "b": 12.39, "gamma": 90.0}}}, "ground_state": {"method": "r²SCAN+rVV10", "program": "dft", "energy_above_hull_meV_per_atom": 18, "magnetic_order": "none"}, "notes_on_the_results": {"notes": ["The crystal has next to no gap, but the slab has one of 0.93 eV, and its Fermi level is taken at the middle of that. So its levels are unreliable, and aren't given as values.", "Relaxing forms new Sb–As bonds of 2.69 Å.", "It moves In atoms by up to 1.3 Å, so the values are of a face that has rearranged, and may no longer end as it was cut.", "Another cut of this face gives 0.83 J/m².", "The remaining notes are on the crystal's structure and ground state.", "The ground state's bands, in r²SCAN+rVV10, touch or overlap only slightly, and that functional can close a real gap."]}, "run_times": {"this_property": ["The learned potential PET-OMat, first guess at the structure, which DFT may not use (8 atoms): 10 s on 4 vCPUs (AMD EPYC).", "The learned potential PET-OMat, screening and relaxations of candidate slabs, 3 runs (at most 112 atoms): from 55 s (1 face) to 3.7 min (9 faces) on 16 vCPUs (Intel Xeon), summing to 5.8 min.", "r²SCAN+rVV10 relaxation in a fixed cell, 5 runs (cell with vacuum): from 49 s (24 atoms, 30 k-points, 4 steps) to 4.5 min (48 atoms, 18 k-points, 14 steps) on 16 vCPUs (AMD EPYC), summing to 13 min.", "r²SCAN+rVV10 single point, 7 runs: from 32 s (16 atoms, 495 k-points) to 2.6 min (48 atoms, 28 k-points, cell with vacuum) on 16 vCPUs (AMD EPYC), summing to 10 min.", "r²SCAN+rVV10 single point, 2 runs (8 atoms): 77 s (931 k-points) and 81 s (945 k-points) on 4 vCPUs (AMD EPYC).", "r²SCAN+rVV10 single point with band energies, 3 runs (cell with vacuum): from 72 s (24 atoms, 63 k-points, bands at 16 k-points) to 2.8 min (48 atoms, 45 k-points, bands at 14 k-points) on 16 vCPUs (AMD EPYC), summing to 6.7 min.", "Together these used 9.8 vCPU-hours.", "These runs were for 5 cuts of its faces together."]}}